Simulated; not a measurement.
{"formula": "HfGeTe4", "space_group": "Cmc2_1", "property": "refractive index and optical absorption", "method": {"name": "r²SCAN+rVV10 by independent particles, moved to HSE06's gap, without excitons, local fields, phonons or spin–orbit coupling", "program": "dft", "known_error": "In our tests on 54 crystals with direct gaps over 1.2 eV, it missed the refractive index measured below the gap by 3% on average, while Abbe numbers were about a quarter too high, and absorption near the edge was often only half the measured."}, "notes": ["Local fields would lower the index and the absorption most for light polarised perpendicular to its layers. In our tests on four layered semiconductors, that index less the one within the layers was 0.2 to 0.6 too high, so a large birefringence may be half the real one, and a small one many times too small or of the wrong sign. If p, d or f levels of Te form a band edge, spin–orbit coupling mixes them, which can brighten a weak or forbidden transition, though not one that parity forbids, and can shrink the spread between polarisations.", "Coordinates of k are in the reciprocal axes of the conventional cell.", "The remaining notes are on the crystal's structure and ground state.", "With spin–orbit coupling a gap in r²SCAN+rVV10 is usually too narrow, so it needn't be nearer the real one than the gap without."], "caution": "Some of these results are doubtful; see the notes after them.", "structure": {"cell": {"a": 3.996, "b": 16.154, "c": 11.028}, "sites": [["Hf", "4a", 0, 0.1531, 0], ["Ge", "4a", 0, 0.2716, 0.1893], ["Te", "4a", 0, 0.1208, 0.7276], ["Te", "4a", 0, 0.2231, 0.4237], ["Te", "4a", 0, 0.3982, 0.6869], ["Te", "4a", 0, 0.4805, 0.4696]], "relaxed_in": "r²SCAN+rVV10", "starting_structure": "a measured one from the Crystallography Open Database"}, "values": {"refractive_index_at_long_wavelengths": 3.65, "electronic_permittivity": 13.3, "refractive_index_at_589_nm": 4.28, "refractive_index_at_589_nm_by_polarisation": {"along a": 4.28, "along b": 3.79, "along c": 4.71}, "birefringence_at_long_wavelengths": 0.589, "birefringence_at_589_nm": 0.921, "abbe_number": null, "onset_of_direct_absorption_at_1_per_μm_eV": 1.16, "onset_above_band_gap_eV": 0.39, "onset_of_direct_absorption_at_10_per_μm_eV": 1.58, "direct_absorption_at_589_nm_per_μm": 21, "efficiency_of_an_ideal_solar_cell_0.5_μm_thick_by_direct_absorption_percent": 20.1}, "measured": ["The measured optical gap is 0.6 eV, assuming an indirect gap, at room temperature, from a Tauc plot of absorption, taken here to be of the form with space group Cmc2_1 (Wu et al., Advanced Functional Materials, 2026).", "A measured optical gap includes the effect of vibrations, which usually narrow it, by as much as 1 eV in the widest gaps. The exciton's binding lowers it too, and only some calculations include that. It can lie above a calculated one where the gap is indirect or forbidden, or where it is read from a Tauc plot, which depends on the kind of transition that is assumed."], "ground_state": {"method": "r²SCAN+rVV10", "program": "dft", "energy_above_hull_meV_per_atom": 0, "magnetic_order": "none"}, "notes_on_the_results": {"notes": ["Every transition is moved up by 0.31 eV, which makes the least direct gap 0.87 eV, as in HSE06. The band gap in HSE06 is 0.78 eV, and without phonons nothing is absorbed between the two.", "The transition across r²SCAN+rVV10's least direct gap, at the zone-boundary point k = (0, 1, 0), is weak: its Kane energy 2|p|²/m is 0.04 eV, as a mean over polarisations (0.00 along a, 0.13 along b and 0.00 along c). The first transition at that point whose mean Kane energy is 1 eV or more lies 0.83 eV higher.", "Some polarisation reaches 1 per μm at 1.00 eV, and at 1.35 eV all of them do, a spread of 0.35 eV. By axis, it is first reached at 1.23 eV along a, 1.35 eV along b and 1.00 eV along c.", "Up to 8 eV, the mean ε₂, smoothed, has peaks of 17 at 3.4 eV and 14 at 5.1 eV.", "Light of 589 nm lies above the direct gap, so the index there is the real part of a complex one, which we haven't tested and which can change fast with the wavelength. The mean index rises by 0.0303 from 656 to 486 nm, for an Abbe number of 107.9, which doesn't count, since the crystal absorbs at or near those wavelengths.", "Sunlight (AM1.5G) offers 55.8 mA/cm² above the band gap of 0.78 eV, of which a film 500 nm thick on a mirror, with no reflection at its front, absorbs 44.3 by direct transitions. With only the radiative loss of a perfect absorber with that gap, a film's efficiency would be 20.1%.", "Spin–orbit coupling, which is left out, narrows the least direct gap by 0.14 eV, and may move the onsets by as much.", "The onsets share the error of HSE06's gap. In our tests on 27 semiconductors to which it gave under 1 eV, HSE06 missed the measured gap by 0.2 eV on average.", "The remaining notes are on the crystal's structure and ground state.", "In r²SCAN+rVV10, a gap as narrow as this crystal's is often half the real one, or less."]}, "run_times": {"this_property": ["HSE06 single point with band energies (12 atoms, 81 k-points, bands at 4 k-points): 54 s on 32 vCPUs (AMD EPYC).", "r²SCAN+rVV10 single point with independent-particle optics, 2 runs (12 atoms, 120 k-points): 3.3 min (1 k-point for the optics, 30 empty bands) and 42 min (73 empty bands) on 4 vCPUs (Intel Xeon).", "Together these used 3.5 vCPU-hours."]}}